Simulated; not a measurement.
{"formula": "ZnGeO3", "space_group": "R-3", "property": "elastic stiffness", "method": {"name": "r²SCAN, from the stresses under strains of about 1% with the atoms relaxed, at 0 K", "program": "dft", "known_error": "In our tests of r²SCAN on semiconductors and insulators without moments, the bulk modulus was typically 6% from the measured one (167 crystals), and the shear modulus 4%, mostly too high (57)."}, "notes": ["The constants are the independent ones, in Voigt's notation, with x along a and y in the plane of a and b.", "The first three moduli are a polycrystal's, as Hill's means of Reuss's and Voigt's bounds, and they give the sound speeds and the Debye temperature. The hydrostatic bulk modulus is a single crystal's, in the limit of zero pressure. The minimum conductivity is Cahill's estimate of what vibrations alone would carry in the same solid fully disordered, at high temperature, and isn't the crystal's.", "An elastically stable crystal can still have unstable vibrations.", "The remaining notes are on the crystal's structure and ground state.", "The gap in r²SCAN is typically 20 to 30% too narrow, by our tests."], "caution": "Some of these results are doubtful; see the notes after them.", "values": {"bulk_modulus_GPa": 195, "shear_modulus_GPa": 62.6, "young_modulus_GPa": 170, "poisson_ratio": 0.36, "elastically_stable": true, "elastic_constants_GPa": {"C11": 381, "C12": 169, "C13": 104, "C33": 282, "C44": 30.6, "C14": 20.2, "C15": -4.0}, "density_g_per_cm3": 6.26, "hydrostatic_bulk_modulus_GPa": 191, "bulk_modulus_bounds_GPa": [191, 200], "shear_modulus_bounds_GPa": [47.3, 78.0], "universal_anisotropy_index": 3.3, "bulk_over_shear_modulus": 3.12, "young_moduli_along_x_y_z_GPa": [266, 266, 243], "linear_compressibilities_along_x_y_z_per_TPa": [1.33, 1.33, 2.57], "longitudinal_sound_speed_km_per_s": 6.67, "transverse_sound_speed_km_per_s": 3.16, "mean_sound_speed_km_per_s": 3.56, "debye_temperature_K": 494, "minimum_lattice_thermal_conductivity_W_per_m_K": 1.6}, "structure": {"cell": {"a": 4.966, "c": 13.853}, "sites": [["Zn", "6c", 0, 0, 0.1326], ["Ge", "6c", 0, 0, 0.3437], ["O", "18f", 0.015, 0.3766, 0.9237]], "relaxed_in": "r²SCAN", "starting_structure": "a calculated one from the Materials Project"}, "ground_state": {"method": "r²SCAN", "program": "dft", "energy_above_hull_meV_per_atom": 16, "magnetic_order": "none"}, "notes_on_the_results": {"notes": ["The crystal is so anisotropic that its polycrystal's shear modulus, and what follows from that, is only a rough guide.", "The remaining notes are on the crystal's structure and ground state.", "Learned potentials relaxed some other structures of this formula and put them higher, and DFT didn't calculate them, so one may still be lower."]}, "run_times": {"this_property": ["r²SCAN relaxation in a fixed cell for the elastic constants, 5 runs (10 atoms, 6×6×6 k-mesh): from 4 s (2 steps) to 48 s (6 steps) on 16 vCPUs, summing to 2.2 min."]}}